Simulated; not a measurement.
{"material": "amorphous Co₇₁Ti₁₅B₁₄", "nominal_atomic_percent": {"B": 14.0, "Co": 71.0, "Ti": 15.0}, "how_its_cells_were_made": "The learned potential PET-OMat-S 1.0 cooled 4 melts of about 100 atoms (starting temperature 2600 to 3200 K) at 73 to 87 K/ps, with its pressure corrected to DFT's, to 45% of their starting temperature, and then to 300 K in a few ps. VASP, in r²SCAN at one k-point, with collinear spin from a ferromagnetic start, then relaxed each glass's atoms and volume at 0 K. So fast a quench leaves more disorder than a real glass has, and the composition may really crystallise or unmix.", "cell": "Number 2 of 4. One cell's values scatter about the glass's.", "atoms_in_the_cell": {"B": 14, "Co": 72, "Ti": 15}, "structure": {"method": "A learned potential's quench, relaxed in r²SCAN by VASP.", "cubic_cell_side_angstrom": 10.308, "positions_angstrom": {"B": [[10.18, 3.4, 1.37], [5.99, 7.74, 4.4], [5.61, 6.58, 7.17], [7.88, 1.76, 9.07], [0.83, 2.77, 7.51], [5.31, 0.41, 1.09], [6.62, 9.17, 9.13], [8.1, 6.35, 1.36], [5.73, 4.53, 0.49], [8.38, 6.24, 5.01], [1.35, 4.56, 4.52], [2.89, 1.27, 7.14], [8.61, 8.35, 7.07], [0.29, 2.12, 0.11]], "Co": [[5.76, 0.99, 5.18], [4.81, 0.43, 7.2], [0.29, 8.56, 7.0], [10.07, 1.33, 1.85], [8.46, 9.86, 8.71], [9.64, 7.41, 2.07], [6.48, 3.22, 6.12], [6.85, 9.6, 7.03], [5.84, 2.56, 1.23], [1.05, 9.64, 8.86], [2.94, 5.87, 3.77], [1.87, 2.95, 1.16], [4.85, 4.62, 7.13], [1.93, 1.76, 8.97], [1.53, 7.54, 3.08], [9.93, 5.71, 0.08], [4.41, 6.85, 5.59], [9.65, 2.27, 6.19], [6.63, 0.8, 2.83], [5.99, 0.79, 9.28], [5.23, 8.84, 0.1], [1.04, 0.62, 6.77], [8.0, 1.42, 4.68], [6.07, 6.57, 1.13], [5.03, 9.14, 5.47], [9.76, 9.57, 0.41], [3.1, 8.0, 9.46], [2.0, 0.99, 2.97], [7.18, 5.31, 7.39], [9.12, 4.86, 2.19], [3.91, 3.75, 10.03], [5.03, 8.33, 7.92], [3.52, 8.59, 3.85], [3.33, 6.42, 7.65], [0.62, 9.51, 2.54], [3.32, 9.56, 1.5], [1.57, 0.41, 0.58], [1.46, 9.38, 4.83], [4.39, 0.73, 3.08], [5.98, 2.82, 3.78], [8.6, 9.58, 2.63], [9.84, 1.48, 8.66], [7.77, 8.15, 0.48], [2.57, 3.99, 8.0], [7.52, 1.51, 7.18], [7.61, 7.01, 3.35], [10.31, 0.85, 4.31], [7.28, 9.46, 4.59], [4.66, 4.5, 4.5], [0.5, 4.52, 6.45], [4.14, 4.67, 1.82], [3.23, 0.56, 5.15], [6.59, 5.38, 5.04], [1.7, 2.56, 5.43], [9.31, 6.39, 6.72], [3.7, 1.62, 0.76], [3.57, 10.3, 9.27], [9.52, 7.67, 9.06], [10.13, 5.84, 4.2], [5.11, 6.5, 3.28], [0.64, 3.84, 9.4], [9.09, 10.26, 6.27], [2.44, 5.52, 10.15], [7.59, 5.41, 9.91], [8.29, 2.55, 2.63], [0.4, 3.13, 3.43], [8.6, 3.05, 0.18], [7.27, 7.41, 8.43], [4.2, 2.29, 8.34], [7.1, 7.45, 5.99], [2.84, 4.74, 5.87], [4.1, 2.6, 6.0]], "Ti": [[8.59, 3.98, 4.81], [6.77, 4.69, 2.47], [1.05, 6.26, 8.27], [6.31, 3.4, 8.93], [7.69, 0.62, 0.73], [9.53, 8.26, 4.67], [1.62, 6.89, 5.56], [2.81, 9.02, 7.09], [1.14, 7.82, 0.48], [5.93, 8.85, 2.39], [8.92, 3.83, 8.01], [3.13, 3.07, 3.45], [3.62, 7.12, 1.51], [1.3, 5.22, 2.04], [5.04, 6.16, 9.4]]}}, "density": {"method": "The volume that VASP's r²SCAN gave after the learned potential's quench.", "known_error": "Against 31 measured amorphous metals it was 3% high on average, and its root-mean-square error in a change was 9%.", "g_per_cm3": 7.75}}